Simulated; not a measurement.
{"property": "hyperfine couplings of a paramagnetic defect, as ESR and ENDOR would see them", "host": "rock-salt MgO", "formula": "MgO", "defect": "B on a site of Mg next to N on a site of O", "symbol": "B_Mg–N_O", "charge": -1, "spin_S": "1/2", "method": "Every coupling is calculated by DFT, and not measured, in the plane-wave PAW program VASP 6.6.1 (a patched build), with the tensors as in Szász, Hornos, Marsman and Gali (Phys. Rev. B 88, 075202). Each is under its method's name: the screened hybrid HSE06; DD-PBE0, an unscreened hybrid with a share of 1/ε∞ = 0.333 of exact exchange (with ε∞ from r²SCAN in our DFT code); the meta-GGA r²SCAN; or the GGA PBEsol. With less exact exchange a trapped carrier tends to spread further. The cell has 160 sites, on r²SCAN's lattice from our DFT code, with the Γ point alone, a cutoff of 405 eV and the PAW files B, Mg_pv, N and O. The starting structure and the spin came from an earlier search over sites, shapes and spins, in r²SCAN and HSE06 in our DFT code. HSE06 relaxed it at that spin, aiming at forces under 0.05 eV/Å. Each method was then made self-consistent at that one structure and spin, from HSE06's orbitals. The contact term includes VASP's perturbative term for the core's polarisation at B, N and O, which VASP finds with a GGA's potential in every method. It leaves out the frozen core's polarisation at Mg. The calculation is scalar-relativistic, with no spin–orbit coupling, and so has no g shift and no orbital term. It has no vibrations either. Nuclear spins, moments and abundances are from EasySpin's table, after Stone (IAEA INDC(NDS)-0658 and 0650).", "lab_check": "For nuclei other than transition-metal guests' own, the method passed its check against 73 measured couplings of 45 centres: HSE06's median error in a coupling's size was 7%, with 65 within 30%. DD-PBE0's was 7%, r²SCAN's 10% and PBEsol's 19%. HSE06's median error in 16 measured quadrupole couplings' sizes was 8%, and 58 of 71 centres had the point group of their source's model. Signs weren't checked, and many of the measured values were read from abstracts or from others' tables. Another 8 measured centres have no finished calculation.", "known_error": "In tests in HSE06 on a few centres, the largest coupling of the atom with the most spin changed by up to 7% in a cell twice as large (5 centres, in SiC, AlN, Si₃N₄ and HfO₂), by up to 3% with a higher cutoff and finer grids (9 centres), and by under 1% when relaxed further (10). In the first two of those tests, weaker couplings changed by up to 11% and 6%. All of those were at the Γ point. For five more centres in smaller cells of InGaZnO₄, In₂O₃ and ZnO, three of them at a mean-value point, the higher cutoff and finer grids changed none by over 4%. In narrower gaps the spin reaches further, and the errors are larger: for Se⁺ in Si, in PBEsol, 512 sites on a mesh changed the nearest Si's coupling by about 20%, and a weaker one by over a factor of two. Each PAW file was tested on a few small radicals or free ions, against all-electron X2C in PySCF in the same functional, with the coupling's operator by our own code. Each isotope below has VASP's error in a for the worst test with s-like spin, and for the worst with pure p or d spin, whose a comes from polarisation alone, where there was such a test. Those errors are percentages of the all-electron HSE06 value, and a positive one lies on the side away from zero. With p or d spin, much of r²SCAN's and PBEsol's difference from HSE06 in a is this error in the core's treatment, so b and the atoms' spins compare the functionals more fairly. The field gradients weren't tested in that way. Quadrupole couplings of B, Zn, Ga, Ge and In may be somewhat off. Searching 61 defects again, with three times the random moves, found a lower state at 7 of their 183 stable charges (4%).", "definitions": "Couplings are for H = S·A·I, with the state's whole spin S, and include the sign of the isotope's magnetic moment. The isotropic part a is the contact term. The axial part b is half of the dipolar principal value of largest size, so an axial tensor has a + 2b along its axis and a − b across it. At g = 2, 28.0 MHz splits a line by 1 mT. Vzz is the electric field gradient's principal value of largest size, and η is |Vxx − Vyy|/|Vzz|. In the methods other than HSE06, b and Vzz are from the principal values whose axes lie nearest to HSE06's. An atom's spin is the net spin, in electrons, of all the space that is nearer to it than to any other atom, so a vacancy's is shared among its neighbours. The parts by angular momentum are those within its PAW sphere, which misses much of a diffuse orbital and can take in some of a neighbour's. Places are in Å from the defect's middle. They and the axes are in the Cartesian frame of the primitive cell below. A small v is a vacancy.", "notes": ["In the search this charge was never the lowest, at any Fermi level in the gap, so it would be seen only out of equilibrium, as after light or irradiation."], "structure_in_HSE06": {"in_words": "One B lies 0.73 Å from a 6-fold site of Mg, with 1 N at 1.42 Å, 1 O at 1.50 Å and 1 Mg at 2.38 Å. One N lies on a 6-fold site of O, with 1 B at 1.42 Å, 5 Mg at 2.09 to 2.21 Å and 1 O at 2.54 Å. Those two atoms are 1.42 Å apart.", "atoms_as_element_x_y_z_spin": ["B -0.17 0.00 -0.69 0.67", "N 0.17 0.00 0.69 0.05", "O -1.61 0.00 -1.13 0.06", "Mg -1.90 0.00 0.95 0.01", "Mg 0.27 -2.14 0.80 0.00", "Mg 0.27 2.14 0.80 0.00", "Mg 2.34 0.00 0.74 0.00", "Mg 0.27 0.00 2.89 0.01", "O 0.26 -2.29 -1.25 0.04", "O 0.26 2.29 -1.25 0.04", "Mg -1.77 -2.17 -1.24 0.00", "Mg -1.77 2.17 -1.24 0.00", "O 2.57 0.00 -1.28 0.04", "O 0.29 0.00 -3.54 0.04"]}, "spin_on_all_atoms_by_element": {"HSE06": {"B": 0.67, "Mg": 0.04, "N": 0.05, "O": 0.24}, "DD-PBE0": {"B": 0.68, "Mg": 0.04, "N": 0.05, "O": 0.24}, "r²SCAN": {"B": 0.67, "Mg": 0.05, "N": 0.04, "O": 0.24}, "PBEsol": {"B": 0.57, "Mg": 0.11, "N": 0.04, "O": 0.28}}, "isotopes": {"¹¹B": {"I": "3/2", "γ/2π_MHz/T": 13.663, "Q_barn": 0.04059, "natural_abundance_percent": 80.1, "tests_on_radicals": {"with s-like spin": {"all_electron_a_in_HSE06_MHz": 375, "VASP's_error_percent": {"HSE06": 1, "r²SCAN": 2, "PBEsol": 4}}, "with pure p spin": {"all_electron_a_in_HSE06_MHz": -22.0, "VASP's_error_percent": {"HSE06": 99, "r²SCAN": -81, "PBEsol": 5}}, "VASP's_error_in_b_in_HSE06_percent": 2}}, "¹⁴N": {"I": "1", "γ/2π_MHz/T": 3.078, "Q_barn": 0.02044, "natural_abundance_percent": 99.632, "tests_on_radicals": {"with s-like spin": {"all_electron_a_in_HSE06_MHz": 127, "VASP's_error_percent": {"HSE06": 2, "r²SCAN": 13, "PBEsol": 5}}, "with pure p spin": {"all_electron_a_in_HSE06_MHz": 26.2, "VASP's_error_percent": {"HSE06": 6, "r²SCAN": 67, "PBEsol": 22}}, "VASP's_error_in_b_in_HSE06_percent": 3}}, "¹⁷O": {"I": "5/2", "γ/2π_MHz/T": -5.774, "Q_barn": -0.0256, "natural_abundance_percent": 0.038, "tests_on_radicals": {"with s-like spin": {"all_electron_a_in_HSE06_MHz": -275, "VASP's_error_percent": {"HSE06": 3, "r²SCAN": 15, "PBEsol": 6}}, "with pure p spin": {"all_electron_a_in_HSE06_MHz": -58.8, "VASP's_error_percent": {"HSE06": 5, "r²SCAN": 69, "PBEsol": 19}}, "VASP's_error_in_b_in_HSE06_percent": 2}}, "²⁵Mg": {"I": "5/2", "γ/2π_MHz/T": -2.608, "Q_barn": 0.199, "natural_abundance_percent": 10.0, "tests_on_radicals": {"with s-like spin": {"all_electron_a_in_HSE06_MHz": -177, "VASP's_error_percent": {"HSE06": 0, "r²SCAN": -6, "PBEsol": 0}}, "VASP's_error_in_b_in_HSE06_percent": 1}}}, "about_the_shells": "No symmetry was imposed on the runs. The approximate point group has those of the crystal's operations that keep the nearby atoms within 0.07 Å (0.2 Å in a flexible network, if its bonds match), and the main spins and their couplings within 15%, in HSE06 or on a mesh if one was run. Spins and tensors are averaged over it, since the supercell and its k-point often have less symmetry than the defect. Where they split like nuclei by more than that, the group found is too low. A shell is the nuclei of one element that lie about as far from the defect's middle and whose principal values match within about 5% of the largest, by symmetry or by chance. Its values are their mean, and its place, neighbours and axis are those of one of them. Only the defect's own atoms, those with the most spin and the most strongly coupled are given, and none that lies nearly as close to the defect's image in the next cell. The values are for one frozen structure, whose spin can be gathered on fewer atoms than ESR finds. A real centre that hops or tunnels between like distortions shows their average, and one on another of the host's sites may differ.", "approximate_point_group": "Cs", "shells": [{"nucleus": "¹¹B", "count": 1, "role": "the defect's own and the one with the most spin in HSE06", "place_Å": "-0.17 0.00 -0.69", "neighbours": "1 N at 1.42 Å, 1 O at 1.50 Å and 1 Mg at 2.38 Å", "spin_on_each_atom": {"HSE06": 0.665, "DD-PBE0": 0.677, "r²SCAN": 0.666, "PBEsol": 0.571}, "spin_in_its_sphere_in_HSE06": {"s": 0.15, "p": 0.255}, "isotropic_a_MHz": {"HSE06": 771, "DD-PBE0": 784, "r²SCAN": 796, "PBEsol": 664}, "core's_part_of_a_in_HSE06_MHz": -23.1, "axial_b_MHz": {"HSE06": 33.6, "DD-PBE0": 34.4, "r²SCAN": 34.1, "PBEsol": 27.6}, "principal_values_in_HSE06_MHz": [839, 742, 734], "axis_of_b_in_HSE06": "-0.59 0.00 0.81", "quadrupole_coupling_eQVzz/h_MHz": {"HSE06": 3.51, "DD-PBE0": 3.6, "r²SCAN": 3.48, "PBEsol": 3.04}, "η_in_HSE06": 0.8}, {"nucleus": "¹⁴N", "count": 1, "role": "the defect's own", "place_Å": "0.17 0.00 0.69", "from_the_nearest_atom_with_the_most_spin_Å": 1.42, "neighbours": "1 B at 1.42 Å and 5 Mg at 2.09 to 2.21 Å", "spin_on_each_atom": {"HSE06": 0.046, "DD-PBE0": 0.046, "r²SCAN": 0.044, "PBEsol": 0.041}, "spin_in_its_sphere_in_HSE06": {"s": 0.007, "p": 0.025}, "isotropic_a_MHz": {"HSE06": 23.1, "DD-PBE0": 22.8, "r²SCAN": 24.3, "PBEsol": 24.5}, "core's_part_of_a_in_HSE06_MHz": -1.64, "axial_b_MHz": {"HSE06": 3.18, "DD-PBE0": 3.27, "r²SCAN": 3.24, "PBEsol": 2.62}, "principal_values_in_HSE06_MHz": [29.4, 20.9, 18.8], "axis_of_b_in_HSE06": "-0.50 0.00 0.87", "quadrupole_coupling_eQVzz/h_MHz": {"HSE06": -1.01, "DD-PBE0": -1.03, "r²SCAN": -1.03, "PBEsol": -0.88}, "η_in_HSE06": 0.08}, {"nucleus": "¹⁷O", "count": 1, "place_Å": "-1.61 0.00 -1.13", "from_the_nearest_atom_with_the_most_spin_Å": 1.5, "neighbours": "1 B at 1.50 Å and 5 Mg at 2.10 to 2.35 Å", "spin_on_each_atom": {"HSE06": 0.055, "DD-PBE0": 0.055, "r²SCAN": 0.055, "PBEsol": 0.051}, "spin_in_its_sphere_in_HSE06": {"s": 0.01, "p": 0.028}, "isotropic_a_MHz": {"HSE06": -95.1, "DD-PBE0": -92.6, "r²SCAN": -101, "PBEsol": -106}, "core's_part_of_a_in_HSE06_MHz": 3.73, "axial_b_MHz": {"HSE06": -7.72, "DD-PBE0": -8.02, "r²SCAN": -7.73, "PBEsol": -6.16}, "principal_values_in_HSE06_MHz": [-111, -88.4, -86.4], "axis_of_b_in_HSE06": "0.90 0.00 -0.43", "quadrupole_coupling_eQVzz/h_MHz": {"HSE06": -3.89, "DD-PBE0": -3.89, "r²SCAN": -3.85, "PBEsol": -3.85}, "η_in_HSE06": 0.52}, {"nucleus": "¹⁷O", "count": 2, "place_Å": "0.26 2.29 -1.25", "from_the_nearest_atom_with_the_most_spin_Å": 2.4, "neighbours": "5 Mg at 1.97 to 2.08 Å", "spin_on_each_atom": {"HSE06": 0.044, "DD-PBE0": 0.044, "r²SCAN": 0.042, "PBEsol": 0.043}, "spin_in_its_sphere_in_HSE06": {"s": 0.006, "p": 0.026}, "isotropic_a_MHz": {"HSE06": -54.1, "DD-PBE0": -53.5, "r²SCAN": -56.4, "PBEsol": -59.1}, "core's_part_of_a_in_HSE06_MHz": 3.79, "axial_b_MHz": {"HSE06": -5.85, "DD-PBE0": -5.98, "r²SCAN": -5.81, "PBEsol": -5.25}, "principal_values_in_HSE06_MHz": [-65.8, -48.3, -48.3], "axis_of_b_in_HSE06": "0.01 1.00 -0.01", "quadrupole_coupling_eQVzz/h_MHz": {"HSE06": 0.88, "DD-PBE0": 0.93, "r²SCAN": 0.8, "PBEsol": 0.56}, "η_in_HSE06": 0.54}, {"nucleus": "¹⁷O", "count": 1, "place_Å": "0.29 0.00 -3.54", "from_the_nearest_atom_with_the_most_spin_Å": 2.89, "neighbours": "5 Mg at 1.97 to 2.05 Å", "spin_on_each_atom": {"HSE06": 0.039, "DD-PBE0": 0.039, "r²SCAN": 0.039, "PBEsol": 0.039}, "spin_in_its_sphere_in_HSE06": {"s": 0.004, "p": 0.019}, "isotropic_a_MHz": {"HSE06": -35.1, "DD-PBE0": -34.5, "r²SCAN": -37.3, "PBEsol": -40.4}, "core's_part_of_a_in_HSE06_MHz": 2.77, "axial_b_MHz": {"HSE06": -4.28, "DD-PBE0": -4.37, "r²SCAN": -4.58, "PBEsol": -3.97}, "principal_values_in_HSE06_MHz": [-43.7, -30.9, -30.8], "axis_of_b_in_HSE06": "-0.01 0.00 1.00", "quadrupole_coupling_eQVzz/h_MHz": {"HSE06": 1.64, "DD-PBE0": 1.66, "r²SCAN": 1.58, "PBEsol": 1.4}, "η_in_HSE06": 0.06}, {"nucleus": "¹⁷O", "count": 1, "place_Å": "2.57 0.00 -1.28", "from_the_nearest_atom_with_the_most_spin_Å": 2.81, "neighbours": "5 Mg at 1.95 to 2.05 Å", "spin_on_each_atom": {"HSE06": 0.036, "DD-PBE0": 0.036, "r²SCAN": 0.036, "PBEsol": 0.036}, "spin_in_its_sphere_in_HSE06": {"s": 0.004, "p": 0.019}, "isotropic_a_MHz": {"HSE06": -32.0, "DD-PBE0": -31.6, "r²SCAN": -33.8, "PBEsol": -36.0}, "core's_part_of_a_in_HSE06_MHz": 2.81, "axial_b_MHz": {"HSE06": -4.26, "DD-PBE0": -4.34, "r²SCAN": -4.51, "PBEsol": -3.88}, "principal_values_in_HSE06_MHz": [-40.5, -27.8, -27.7], "axis_of_b_in_HSE06": "1.00 0.00 0.02", "quadrupole_coupling_eQVzz/h_MHz": {"HSE06": 1.71, "DD-PBE0": 1.73, "r²SCAN": 1.66, "PBEsol": 1.47}, "η_in_HSE06": 0.19}, {"nucleus": "¹⁷O", "count": 1, "place_Å": "-1.85 0.00 2.97", "from_the_nearest_atom_with_the_most_spin_Å": 4.02, "neighbours": "6 Mg at 2.02 to 2.12 Å", "spin_on_each_atom": {"HSE06": 0.004, "DD-PBE0": 0.004, "r²SCAN": 0.004, "PBEsol": 0.005}, "spin_in_its_sphere_in_HSE06": {"s": 0.001, "p": 0.002}, "isotropic_a_MHz": {"HSE06": -7.44, "DD-PBE0": -6.47, "r²SCAN": -8.61, "PBEsol": -14.1}, "core's_part_of_a_in_HSE06_MHz": 0.24, "axial_b_MHz": {"HSE06": -0.55, "DD-PBE0": -0.55, "r²SCAN": -0.57, "PBEsol": -0.49}, "principal_values_in_HSE06_MHz": [-8.53, -6.93, -6.87], "axis_of_b_in_HSE06": "-0.63 0.00 0.78", "quadrupole_coupling_eQVzz/h_MHz": {"HSE06": 0.37, "DD-PBE0": 0.38, "r²SCAN": 0.38, "PBEsol": 0.33}, "η_in_HSE06": 0.27}, {"nucleus": "²⁵Mg", "count": 1, "place_Å": "-1.90 0.00 0.95", "from_the_nearest_atom_with_the_most_spin_Å": 2.38, "neighbours": "5 O at 2.02 to 2.15 Å, 1 N at 2.09 Å and 1 B at 2.38 Å", "spin_on_each_atom": {"HSE06": 0.009, "DD-PBE0": 0.009, "r²SCAN": 0.009, "PBEsol": 0.012}, "spin_in_its_sphere_in_HSE06": {"s": 0.002, "d": 0.001}, "isotropic_a_MHz": {"HSE06": -5.82, "DD-PBE0": -5.16, "r²SCAN": -5.83, "PBEsol": -8.97}, "axial_b_MHz": {"HSE06": -0.15, "DD-PBE0": -0.15, "r²SCAN": -0.13, "PBEsol": -0.14}, "principal_values_in_HSE06_MHz": [-6.11, -5.74, -5.61], "axis_of_b_in_HSE06": "0.76 0.00 -0.65", "quadrupole_coupling_eQVzz/h_MHz": {"HSE06": -7.48, "DD-PBE0": -7.54, "r²SCAN": -7.57, "PBEsol": -6.73}, "η_in_HSE06": 0.65}], "agreement_between_methods": {"about": "Each is against HSE06. The overlap is 1 − Σ|s − s′|/Σ(|s| + |s′|) over all atoms, and is 1 where their spins are the same. The counts and the mean are over the shells above that have a principal value of 5 MHz or more in HSE06, and the mean is of the changes' sizes, in the principal value whose axis lies nearest to that of HSE06's largest.", "DD-PBE0": {"overlap_of_the_atoms'_spins": 0.99, "shells_with_the_same_sign_of_a": "8 of 8", "same_strongest_shell": true, "mean_change_in_the_largest_principal_value_percent": 4}, "r²SCAN": {"overlap_of_the_atoms'_spins": 0.99, "shells_with_the_same_sign_of_a": "8 of 8", "same_strongest_shell": true, "mean_change_in_the_largest_principal_value_percent": 5}, "PBEsol": {"overlap_of_the_atoms'_spins": 0.89, "shells_with_the_same_sign_of_a": "8 of 8", "same_strongest_shell": true, "mean_change_in_the_largest_principal_value_percent": 22}}, "host_crystal": {"space_group": "Fm-3m", "primitive_cell_Å": ["2.1019 -2.1019 0.0000", "-2.1019 0.0000 -2.1019", "2.1019 2.1019 0.0000"], "supercell_matrix": [[1, 4, 5], [-1, -2, 3], [3, -2, -1]], "nearest_image_Å": 12.6}, "run_times": ["a rough start in PBEsol or PBEsol+U, an HSE06 relaxation, and the couplings in HSE06 and then in the three other methods, in VASP (160 atoms): 2,391 s on 16 vCPUs (Intel Xeon)."]}